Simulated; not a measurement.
{"formula": "CuNbO3", "space_group": "C2/m", "property": "Raman spectrum", "method": {"name": "harmonic modes at Γ, from force constants, Born charges and Raman tensors by perturbation theory in r²SCAN, with Placzek's formula for a powder's areas at 532 nm and 300 K, off resonance", "program": "The DFT code, with our own scripts for the modes, their symmetries and their areas", "known_error": "In our tests on 40 insulators, half of 110 measured Raman lines were met within 1.4%, and nine in ten within 7%; the line of largest area was the one that is measured strongest in 8 of 10 crystals (whose spectra we took from memory), and no efficiency was set against a measured one."}, "notes": ["Strongest means of largest area. Widths aren't calculated, and a narrow line may stand taller.", "Only a few kinds of bond are examined in naming a mode's motion, so it may also stretch others.", "Wavevectors q are in the reciprocal axes of the conventional cell.", "The remaining notes are on the crystal's structure and ground state.", "r²SCAN binds monovalent Cu in oxides too weakly against divalent Cu and the metal, by about 0.1 eV for each Cu atom in our test against measurement. So it makes Cu₂O unstable against CuO and Cu, though the real one is stable.", "r²SCAN puts Cu's and Ag's filled d levels too high, so such a compound's gap is typically 0.8 to 1.5 eV too narrow, and can close."], "caution": "Some of these results are doubtful; see the notes after them.", "structure": {"cell": {"a": 9.545, "b": 8.549, "c": 6.746, "beta": 90.47}, "sites": [["Cu", "4g", 0, 0.1536, 0], ["Cu", "4i", 0.2184, 0, 0.2057], ["Nb", "4h", 0, 0.2015, 0.5], ["Nb", "4i", 0.2519, 0, 0.7297], ["O", "4i", 0.1287, 0, 0.4435], ["O", "4i", 0.3161, 0, 0.9803], ["O", "8j", 0.0956, 0.1636, 0.761], ["O", "8j", 0.131, 0.3381, 0.3913]], "relaxed_in": "r²SCAN", "starting_structure": "a measured one from the Crystallography Open Database"}, "values": {"lines_allowed_by_symmetry": 30, "strongest_line_cm-1": 834, "strongest_line_percent_of_area": 41, "strongest_line_efficiency_1e-9_per_cm_per_sr": 5300, "total_efficiency_1e-9_per_cm_per_sr": 13000, "lines": [{"frequency_cm-1": 38, "symmetry": "Bg", "area_percent_of_strongest": null, "kinetic_energy_and_motion": "Nb 75%, O 15%"}, {"frequency_cm-1": 72, "symmetry": "Bg", "area_percent_of_strongest": 12, "kinetic_energy_and_motion": "Cu 78%, O 21%"}, {"frequency_cm-1": 92, "symmetry": "Ag", "area_percent_of_strongest": 3, "kinetic_energy_and_motion": "Cu 91%"}, {"frequency_cm-1": 96, "symmetry": "Bg", "area_percent_of_strongest": 3, "kinetic_energy_and_motion": "Cu 84%"}, {"frequency_cm-1": 117, "symmetry": "Ag", "area_percent_of_strongest": 1, "kinetic_energy_and_motion": "Cu 66%, Nb 23%"}, {"frequency_cm-1": 124, "symmetry": "Bg", "area_percent_of_strongest": 2, "kinetic_energy_and_motion": "O 70%, Cu 19%"}, {"frequency_cm-1": 126, "symmetry": "Bg", "area_percent_of_strongest": 1, "kinetic_energy_and_motion": "O 41%, Cu 39%, Nb 20%"}, {"frequency_cm-1": 127, "symmetry": "Ag", "area_percent_of_strongest": 4, "kinetic_energy_and_motion": "Nb 62%, O 25%"}, {"frequency_cm-1": 135, "symmetry": "Ag", "area_percent_of_strongest": 2, "kinetic_energy_and_motion": "Cu 60%, Nb 28%"}, {"frequency_cm-1": 171, "symmetry": "Ag", "area_percent_of_strongest": 11, "kinetic_energy_and_motion": "Nb 41%, O 33%, Cu 26%"}, {"frequency_cm-1": 172, "symmetry": "Bg", "area_percent_of_strongest": 4, "kinetic_energy_and_motion": "O 63%, Nb 29%"}, {"frequency_cm-1": 195, "symmetry": "Bg", "area_percent_of_strongest": 2, "kinetic_energy_and_motion": "O 59%, Nb 26%, Cu 15%"}, {"frequency_cm-1": 257, "symmetry": "Bg", "area_percent_of_strongest": "<1", "kinetic_energy_and_motion": "O 85%"}, {"frequency_cm-1": 261, "symmetry": "Ag", "area_percent_of_strongest": "<1", "kinetic_energy_and_motion": "O 85%"}, {"frequency_cm-1": 281, "symmetry": "Bg", "area_percent_of_strongest": 5, "kinetic_energy_and_motion": "Nb 62%, O 30%"}, {"frequency_cm-1": 299, "symmetry": "Ag", "area_percent_of_strongest": 2, "kinetic_energy_and_motion": "O 85%"}, {"frequency_cm-1": 336, "symmetry": "Ag", "area_percent_of_strongest": 5, "kinetic_energy_and_motion": "Nb 79%, O 20%"}, {"frequency_cm-1": 350, "symmetry": "Ag", "area_percent_of_strongest": 1, "kinetic_energy_and_motion": "O 98%"}, {"frequency_cm-1": 386, "symmetry": "Bg", "area_percent_of_strongest": "<1", "kinetic_energy_and_motion": "O 58%, Nb 32%"}, {"frequency_cm-1": 397, "symmetry": "Bg", "area_percent_of_strongest": 2, "kinetic_energy_and_motion": "O 87%; stretches Nb–O"}, {"frequency_cm-1": 420, "symmetry": "Ag", "area_percent_of_strongest": 3, "kinetic_energy_and_motion": "O 99%"}, {"frequency_cm-1": 453, "symmetry": "Bg", "area_percent_of_strongest": 2, "kinetic_energy_and_motion": "O 88%; stretches Nb–O"}, {"frequency_cm-1": 483, "symmetry": "Ag", "area_percent_of_strongest": 10, "kinetic_energy_and_motion": "O 74%; stretches Nb–O"}, {"frequency_cm-1": 495, "symmetry": "Ag", "area_percent_of_strongest": 12, "kinetic_energy_and_motion": "O 83%; stretches Nb–O"}, {"frequency_cm-1": 591, "symmetry": "Bg", "area_percent_of_strongest": 5, "kinetic_energy_and_motion": "O 89%; stretches Nb–O"}, {"frequency_cm-1": 594, "symmetry": "Ag", "area_percent_of_strongest": 12, "kinetic_energy_and_motion": "O 95%; stretches Cu–O and Nb–O"}, {"frequency_cm-1": 610, "symmetry": "Bg", "area_percent_of_strongest": 5, "kinetic_energy_and_motion": "O 89%; stretches Nb–O and Cu–O"}, {"frequency_cm-1": 690, "symmetry": "Ag", "area_percent_of_strongest": 19, "kinetic_energy_and_motion": "O 91%; stretches Cu–O"}, {"frequency_cm-1": 834, "symmetry": "Ag", "area_percent_of_strongest": 100, "kinetic_energy_and_motion": "O 91%; stretches Nb–O"}, {"frequency_cm-1": 883, "symmetry": "Ag", "area_percent_of_strongest": 10, "kinetic_energy_and_motion": "O 96%; stretches Nb–O"}], "optical_modes_by_where_symmetry_allows_them": {"Raman": "16Ag + 14Bg", "infrared": "11Au + 16Bu"}, "mean_electronic_permittivity": 5.78}, "ground_state": {"method": "r²SCAN", "program": "dft", "energy_above_hull_meV_per_atom": 32, "magnetic_order": "none"}, "notes_on_the_results": {"notes": ["Its lines under 50 cm⁻¹ aren't counted among the strongest, in the shares or in the efficiencies. They lie close to the laser's own line, and their areas go nearly as the inverse square of an unsure frequency. As calculated, and in percent of the strongest line above 50 cm⁻¹, the area is 50 at 38 cm⁻¹.", "In the vibration at 834 cm⁻¹, with the largest move of an atom taken as 0.1 Å, the first-order changes of length include +0.02 to +0.08 Å for Cu–O (1.79 to 1.86 Å long, and changing most at 1.79) and −0.12 to +0.07 Å for Nb–O (1.79 to 2.15 Å long, and changing most at 1.79).", "For the three strongest lines above 50 cm⁻¹, the sites with at least 15% of the kinetic energy are: O2 (40%) and O4 (36%) in the Ag line at 834 cm⁻¹; O1 (70%) and O3 (18%) in the Ag line at 690 cm⁻¹; Cu2 (72%) in the Bg line at 72 cm⁻¹. An element's sites are numbered in the structure's order.", "With a least direct gap of only 1.27 eV in r²SCAN, the Raman strengths are rough, and in our test a gap of 1.2 eV gave ZnO the wrong strongest line. They grow fast as a gap narrows, so any error in the gap shows in them, and a laser of 2.33 eV that is near the real gap, or above it, gives other strengths, by resonance.", "Its harmonic spectrum, by frozen waves, has a mode of 34i cm⁻¹ at the zone-boundary point q = (1, 0, 0), so the crystal may distort at 0 K, and all of this is for the undistorted structure."]}, "run_times": {"this_property": ["r²SCAN DFPT Γ-point phonons, permittivity and Born charges with their ground state (20 atoms, 96 k-points, further k-points of its own for the field's response): 1.8 min on 16 vCPUs (AMD EPYC).", "r²SCAN DFPT Raman tensors and χ⁽²⁾ with their ground state (20 atoms, 4×4×4 k-mesh, further k-points of its own for the field's response): 2.9 min on 16 vCPUs (AMD EPYC).", "Together these used 75 vCPU-minutes."]}}